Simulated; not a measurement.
{"formula": "Sc3Zr3In2", "space_group": "Pmmm", "property": "relaxed structure and formation energy", "method": {"name": "r²SCAN", "program": "dft", "known_error": "On alloys and other crystals with few anions or none in our tests, it missed measured formation enthalpies by 0.05 eV per atom and volumes by 1.5% on average. Its competing phases and elements may have used any of our builds. Put on one zero, their energies agreed within 0.13 meV per atom in nine of ten, but about one magnetic run in fifty ended in another state."}, "notes": ["A learned potential took the relaxation's first steps, and DFT finished it. No distortion of lower symmetry was looked for, except any that an order of spins or orbitals brings, so the crystal may be unstable against one.", "The hull is built from a list of measured and predicted phases of these elements, in the same method. Most of those were relaxed by a learned potential and then loosely by DFT, which in a few left the potential's cell as it was.", "In our tests the cohesive energies of 22 transition metals missed by 0.4 eV per atom on average, and a compound carries its elements' errors in proportion.", "The states at the Fermi level are averaged over about 0.1 eV.", "A label such as Sc1 counts that element's sites, in the structure's order.", "The formation energy is relative to hcp Sc (ferromagnetic in r²SCAN, unlike the real metal; the moments lower that metal by about 40 meV per Sc atom), ω-Zr (lower in r²SCAN than its usual form) and tetragonal In.", "Our list of phases has no other structure of this formula, so none was compared.", "r²SCAN can give a metal moments that are too large, or that the real one lacks, and can choose the wrong order."], "caution": "Some of these results are doubtful; see the notes after them.", "values": {"formation_energy_eV_per_atom": -0.3, "energy_above_hull_meV_per_atom": 44, "cohesive_energy_eV_per_atom": 4.54, "band_gap_eV": 0.0, "states_at_fermi_level_per_eV_per_atom": 0.72, "unenhanced_sommerfeld_coefficient_mJ_per_K2_per_mol_of_atoms": 1.69, "density_g_per_cm3": 5.84, "volume_Å3_per_atom": 22.69, "magnetic_order": "antiferromagnetic", "kind_of_order_is_decided_in_this_method": true, "net_moment_μB_per_formula_unit": 0.0, "dimensions_of_bonding": 3, "is_polar": false, "nearest_neighbours_Å": {"Sc–Zr": 3.15, "Sc–In": 3.16, "Zr–Zr": 3.16}, "neighbours": {"Sc1": "4 Zr at 3.16 Å, 4 In at 3.19 Å and 4 Sc at 3.20 Å [cuboctahedron]", "Sc2": "6 Zr (2 at 3.15, 2 at 3.17 and 2 at 3.21 Å), 4 In at 3.16 Å and 2 Sc at 3.20 Å [cuboctahedron]", "Zr1": "4 Sc at 3.15 Å, 4 Zr at 3.16 Å and 4 In at 3.19 Å [cuboctahedron]", "Zr2": "8 Sc (4 at 3.16 and 4 at 3.21 Å) and 4 In at 3.17 Å [cuboctahedron]", "Zr3": "4 Zr at 3.16 Å, 4 Sc at 3.17 Å and 4 In at 3.18 Å [cuboctahedron]", "In": "6 Sc (4 at 3.16 and 2 at 3.19 Å) and 6 Zr (2 at 3.17, 2 at 3.18 and 2 at 3.19 Å) [cuboctahedron]"}, "lowest_mixture_of_other_formulas": [{"formula": "Sc2In", "space_group": "P6_3/mmc", "share_of_atoms": 0.533, "formation_energy_eV_per_atom": -0.477, "structure_is_from": "the Materials Project"}, {"formula": "Zr3In", "space_group": "Pm-3m", "share_of_atoms": 0.289, "formation_energy_eV_per_atom": -0.298, "structure_is_from": "the Materials Project"}, {"formula": "ScZr8", "space_group": "P6/mmm", "share_of_atoms": 0.178, "formation_energy_eV_per_atom": -0.02, "structure_is_by_analogy": true}], "energy_above_that_mixture_meV_per_atom": 44}, "structure": {"cell": {"a": 4.492, "b": 4.458, "c": 9.064}, "sites": [["Sc", "1a", 0, 0, 0], ["Sc", "2r", 0, 0.5, 0.2537], ["Zr", "1c", 0, 0, 0.5], ["Zr", "1f", 0.5, 0.5, 0], ["Zr", "1h", 0.5, 0.5, 0.5], ["In", "2s", 0.5, 0, 0.2493]], "relaxed_in": "r²SCAN", "before_relaxation": {"source": "a calculated one from the Alexandria database", "space_group": "Pmmm", "cell": {"a": 4.452, "b": 4.462, "c": 9.058}, "sites": [["Sc", "1a", 0, 0, 0], ["Sc", "2r", 0, 0.5, 0.2495], ["Zr", "1c", 0, 0, 0.5], ["Zr", "1f", 0.5, 0.5, 0], ["Zr", "1h", 0.5, 0.5, 0.5], ["In", "2s", 0.5, 0, 0.2489]]}}, "notes_on_the_results": {"notes": ["In its magnetic order, a distortion shifts atoms by up to 0.01 Å, which is averaged out in the structure that is given."]}, "run_times": {"relaxation_and_ground_state": ["The learned potential PET-MAD, first guess at the structure, which DFT may not use (8 atoms): 13 s on 4 vCPUs (AMD EPYC).", "r²SCAN single point, 16 runs (8 atoms): from 8 s (180 k-points, light settings) to 26 s (192 k-points, spin-polarised, light settings) on 4 vCPUs (AMD EPYC), summing to 5.1 min.", "r²SCAN single point, 16 runs (spin-polarised): from 14 s (16 atoms, 108 k-points, light settings) to 84 s (16 atoms, 112 k-points, light settings) on 16 vCPUs (AMD EPYC), summing to 7.2 min.", "r²SCAN relaxation, 2 runs (spin-polarised): 21 s (8 atoms, 196 k-points, 5 steps) and 91 s (16 atoms, 252 k-points, 4 steps) on 16 vCPUs (AMD EPYC).", "r²SCAN single point, 7 runs (16 atoms, spin-polarised, light settings): from 40 s (90 k-points) to 2.0 min (112 k-points) on 16 vCPUs (AMD EPYC), summing to 7.8 min.", "r²SCAN single point with band energies (16 atoms, 252 k-points, bands at 138 k-points, spin-polarised): 87 s on 16 vCPUs (AMD EPYC).", "Together these used 5.2 vCPU-hours."]}}